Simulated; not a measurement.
{"formula": "HfZrGe2O8", "space_group": "I-4m2", "property": "lattice thermal conductivity", "of": {"temperature_K": 600}, "method": {"name": "the phonons' Boltzmann equation with three-phonon, four-phonon and isotope scattering, and wave-like tunnelling between branches, on forces from r²SCAN", "program": "The DFT code, phono3py 4.13 and FourPhonon 1.3, with our own scripts for the force constants", "known_error": "In our test of r²SCAN near 300 K on 44 crystals that are bonded in three dimensions, it lay typically 13% above single crystals' measured values and 50% above polycrystals', and one in ten was off by a factor of 2."}, "notes": ["Hf and Zr are ordered here on sites with like surroundings, over which a real sample may mix them at random. The conductivity is the ordered model's. Scattering by disorder is left out, so the disordered alloy's may be several times lower, above all where it mixes unlike masses.", "The conductivity is a mean over directions, for the perfect lattice as it is at 0 K, whether or not that survives to this temperature.", "The force constants were fitted to the forces in 118 randomly displaced supercells, with Born charges found by perturbation theory with r²SCAN.", "The strongest bonds set the cubic forces' share, which says little of a loosely held atom.", "The carriers' medians are weighted by the heat that each mode carries, and that of the free path needn't be the product of the other two. These medians follow whichever modes still carry the heat, so more scattering can raise them.", "Branches are counted from the lowest at each wavevector.", "The phonons' mesh has 686 wavevectors, and a listed mode's share of the heat is that of all its equivalent wavevectors together. The modes nearest Γ also stand for the longer waves that the mesh misses, so their shares, and those of the lowest frequencies, depend on the mesh.", "Tunnelling between branches is in the conductivity, and is left out of the shares of the heat and of the medians.", "An element's sites are numbered in the order in which the structure lists them.", "Wavevectors q are in the reciprocal axes of the conventional cell.", "The values leave out spin–orbit coupling.", "The remaining notes are on the crystal's structure and ground state.", "The gap in r²SCAN is typically 20 to 30% too narrow, by our tests."], "values": {"conductivity_W_per_m_K": 5.8, "conductivity_by_axis_W_per_m_K": {"a": 5.6, "b": 5.6, "c": 6.2}, "isotopically_pure_conductivity_W_per_m_K": 5.8, "conductivity_in_100_nm_grains_W_per_m_K": 4.5, "conductivity_by_axis_within_one_100_nm_grain_W_per_m_K": {"a": 4.4, "b": 4.4, "c": 4.9}, "frequency_below_which_heat_is_carried_in_100_nm_grains_cm-1": {"50%": 94, "90%": 357}, "percent_of_heat_by_the_lowest_three_branches_in_100_nm_grains": 67, "lattice_thermal_diffusivity_mm2_per_s": 1.8, "isochoric_heat_capacity_MJ_per_m3_K": 3.21, "heat_carriers": {"median_free_path_nm": 18, "median_speed_km_per_s": 3.4, "median_lifetime_ps": 5.0, "percent_of_heat_capacity_that_carries_half_the_heat": 1.1}, "frequency_below_which_heat_is_carried_cm-1": {"50%": 81, "90%": 276}, "percent_of_heat_by_frequency_cm-1": {"0 to 100": 63, "100 to 200": 21, "200 to 300": 7, "300 to 400": 2, "400 to 500": 2, "500 to 600": 1, "over 600": 5}, "percent_of_heat_by_branch": {"1": 34, "2": 23, "3": 18, "4": 1, "5": 2, "6": 2, "7 to 36": 20}, "modes_that_carry_the_most_heat": [{"branch": 1, "at": "q = (1/7, 0, 0)", "equivalent_wavevectors": 4, "frequency_cm-1": 18, "speed_km_per_s": 2.5, "lifetime_ps": 130, "percent_of_heat": 5.0}, {"branch": 1, "at": "q = (1/7, 0, 1/7)", "equivalent_wavevectors": 8, "frequency_cm-1": 34, "speed_km_per_s": 3.4, "lifetime_ps": 27, "percent_of_heat": 3.3}, {"branch": 3, "at": "q = (1/7, 0, 1/7)", "equivalent_wavevectors": 8, "frequency_cm-1": 78, "speed_km_per_s": 7.0, "lifetime_ps": 5.9, "percent_of_heat": 3.1}, {"branch": 2, "at": "q = (1/7, 0, 0)", "equivalent_wavevectors": 4, "frequency_cm-1": 27, "speed_km_per_s": 3.8, "lifetime_ps": 36, "percent_of_heat": 3.1}, {"branch": 3, "at": "q = (1/7, 0, 0)", "equivalent_wavevectors": 4, "frequency_cm-1": 54, "speed_km_per_s": 7.3, "lifetime_ps": 9.0, "percent_of_heat": 2.9}, {"branch": 2, "at": "q = (1/7, 0, 1/7)", "equivalent_wavevectors": 8, "frequency_cm-1": 47, "speed_km_per_s": 4.4, "lifetime_ps": 12, "percent_of_heat": 2.4}, {"branch": 3, "at": "q = (0, 0, 1/7)", "equivalent_wavevectors": 2, "frequency_cm-1": 63, "speed_km_per_s": 8.0, "lifetime_ps": 9.7, "percent_of_heat": 2.0}, {"branch": 3, "at": "q = (1/7, 1/7, 1/7)", "equivalent_wavevectors": 8, "frequency_cm-1": 87, "speed_km_per_s": 6.4, "lifetime_ps": 5.1, "percent_of_heat": 2.0}], "heat_capacity_weighted_anharmonic_linewidth_percent_of_frequency": 3.1, "cubic_forces_at_classical_thermal_displacements_percent_of_harmonic": 18, "four_phonon_percent_of_heat_carrying_phonons_scattering": 8, "tunnelling_percent_of_conductivity": 11}, "structure": {"cell": {"a": 6.692, "c": 6.266}, "sites": [["Hf", "2a", 0, 0, 0], ["Zr", "2c", 0, 0.5, 0.25], ["Ge", "2b", 0, 0, 0.5], ["Ge", "2d", 0, 0.5, 0.75], ["O", "8i", 0.1867, 0, 0.6937], ["O", "8i", 0.3117, 0, 0.0579]], "relaxed_in": "r²SCAN", "starting_structure": "a calculated one from the Alexandria database"}, "ground_state": {"method": "r²SCAN", "program": "dft", "energy_above_hull_meV_per_atom": 21, "magnetic_order": "none"}, "notes_on_the_results": {"notes": ["The conductivity would be 8% higher without four-phonon scattering, and unchanged in the relaxation-time approximation.", "Our own correction for the longest sound waves, which phono3py's mesh samples poorly, gives 11% of the conductivity.", "The grains' walls are taken to scatter every phonon. The conductivity in grains includes 0.66 W/(m K) of tunnelling, which was calculated again with the walls' scattering added to the modes' widths. The values by axis within one grain include tunnelling.", "Tunnelling isn't calculated again for the mean values without four-phonon scattering and with one isotope of each element, but is held at 0.66 W/(m K).", "By the fitted force constants, the lowest optical mode at Γ is 111 cm⁻¹, moving the atoms mostly perpendicular to c, with 100% of its kinetic energy on O (51% on O1 and 49% on O2); and the lowest mode of the waves that double the cell, at the zone-boundary point q = (0, 0, 1), is 78 cm⁻¹, moving the atoms mostly perpendicular to c, with 44% of its kinetic energy on Hf, 28% on Ge (15% on Ge2 and 13% on Ge1), 16% on Zr and 12% on O. A mode can be low because its atoms are heavy, so these shares needn't show which atom is held most loosely.", "A separate calculation of its harmonic spectrum, by frozen waves, found no imaginary mode at its own wavevectors."]}, "run_times": {"this_property": ["Drawing of randomly displaced supercells: 3 s on 4 vCPUs (AMD EPYC).", "r²SCAN single point, 72 runs: from 14 s (48 atoms, 4 k-points) to 29 s (60 atoms, 6 k-points) on 4 vCPUs (AMD EPYC), summing to 28 min.", "r²SCAN single point, 50 runs: from 9 s (60 atoms, 2×2×2 k-mesh) to 18 s (60 atoms, 12 k-points) on 16 vCPUs (AMD EPYC), summing to 10 min.", "r²SCAN DFPT permittivity and Born charges with their ground state (12 atoms, 4×4×4 k-mesh, further k-points of its own for the field's response): 23 s on 4 vCPUs (AMD EPYC).", "phono3py and FourPhonon, phonon Boltzmann transport with three-phonon scattering and randomly sampled four-phonon processes, after a fit of force constants to given forces (12 atoms, 686 three-phonon q-points): 3.8 min on 16 vCPUs (AMD EPYC).", "Together these used 5.6 vCPU-hours."]}}